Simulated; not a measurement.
{"material": "amorphous Si₅₆Zr₂₄Al₂₀ oxynitride with 50% N", "nominal_atomic_percent": {"Al": 7.94, "N": 30.16, "O": 30.16, "Si": 22.22, "Zr": 9.52}, "how_its_cells_were_made": "The learned potential PET-MAD-S 1.6 cooled 6 melts of about 99 atoms (starting temperature 3900 to 4200 K) at 85 to 92 K/ps, with its pressure corrected to DFT's, to 45% of their starting temperature, and then to 300 K in a few ps. VASP, in r²SCAN+rVV10 without spin, then relaxed each glass's atoms and volume at 0 K. Springs kept the hot anions from pairing. So fast a quench leaves more disorder than a real glass has, and the composition may really crystallise or unmix.", "cell": "Number 3 of 6. One cell's values scatter about the glass's.", "atoms_in_the_cell": {"Al": 8, "N": 30, "O": 29, "Si": 22, "Zr": 9}, "structure": {"method": "A learned potential's quench, last relaxed in r²SCAN+rVV10 by our DFT code.", "cubic_cell_side_angstrom": 10.627, "positions_angstrom": {"Al": [[4.39, 5.43, 10.36], [9.31, 7.28, 3.01], [10.6, 1.79, 0.59], [1.21, 5.39, 8.9], [3.07, 3.57, 8.41], [3.86, 7.11, 7.91], [5.99, 8.03, 9.87], [1.1, 8.7, 8.5]], "N": [[9.84, 6.85, 4.67], [5.19, 2.09, 4.29], [2.17, 10.03, 9.08], [0.08, 6.11, 6.95], [1.11, 8.55, 6.37], [1.36, 3.84, 7.81], [4.06, 3.52, 6.91], [10.38, 3.47, 1.53], [0.08, 8.4, 2.47], [4.18, 0.66, 7.44], [1.27, 10.37, 4.15], [7.03, 3.57, 6.88], [3.17, 6.4, 6.22], [3.76, 0.58, 1.6], [6.09, 1.12, 0.5], [5.36, 3.94, 10.03], [3.76, 5.16, 3.89], [4.92, 9.08, 0.33], [7.71, 2.62, 9.47], [3.52, 9.81, 5.24], [5.27, 7.44, 4.34], [7.28, 3.86, 1.38], [1.59, 5.73, 2.03], [2.06, 7.09, 8.45], [8.86, 1.5, 1.03], [2.42, 7.69, 3.91], [9.96, 8.33, 8.96], [1.35, 1.2, 7.03], [3.83, 3.56, 1.84], [0.02, 5.58, 10.22]], "O": [[7.54, 7.47, 3.3], [7.18, 1.07, 7.41], [9.45, 0.08, 3.18], [0.85, 0.27, 1.39], [7.01, 7.42, 0.67], [7.74, 5.32, 9.6], [2.88, 4.82, 9.68], [4.69, 8.55, 7.47], [4.33, 6.14, 1.43], [9.04, 4.43, 5.44], [8.05, 0.79, 5.13], [2.33, 8.16, 1.19], [7.37, 6.39, 6.04], [0.97, 4.62, 4.83], [5.94, 10.32, 5.89], [7.38, 8.25, 8.83], [4.91, 6.72, 9.28], [8.2, 10.51, 9.76], [8.8, 9.86, 7.23], [6.59, 4.69, 4.41], [10.43, 1.86, 4.85], [0.36, 1.89, 9.53], [2.43, 2.05, 4.66], [9.53, 2.46, 7.43], [9.47, 6.09, 1.71], [3.03, 1.98, 9.3], [5.71, 9.83, 2.71], [7.72, 8.76, 5.5], [8.36, 2.62, 3.39]], "Si": [[7.52, 10.41, 6.25], [3.21, 5.07, 2.27], [7.97, 2.51, 7.81], [5.31, 10.47, 1.24], [7.48, 4.72, 5.76], [2.67, 0.74, 8.14], [0.15, 5.09, 1.22], [8.72, 3.01, 1.81], [0.25, 10.08, 2.73], [10.33, 5.39, 5.41], [7.7, 1.25, 10.51], [8.61, 9.32, 8.79], [1.54, 7.45, 2.43], [9.09, 1.36, 4.1], [7.04, 3.99, 10.27], [3.75, 6.74, 4.61], [1.61, 6.91, 6.79], [4.53, 9.88, 6.59], [0.43, 2.43, 8.0], [6.88, 7.47, 4.85], [1.19, 1.16, 5.29], [2.05, 9.05, 4.95]], "Zr": [[5.45, 2.15, 6.41], [2.78, 4.02, 5.42], [3.85, 0.69, 3.74], [4.35, 2.39, 0.26], [5.76, 3.63, 3.03], [9.6, 7.89, 6.36], [8.95, 6.7, 10.24], [2.7, 9.85, 0.4], [5.7, 7.81, 2.17]]}}, "density": {"method": "The volume that VASP's r²SCAN+rVV10 gave after the learned potential's quench.", "known_error": "It was 4% from the measured density (root mean square) in 45 oxide glasses and dense films.", "g_per_cm3": 3.51}, "thermal_conductivity": {"method": "Calculated by the harmonic theory of Allen and Feldman, in r²SCAN+rVV10 without spin, by our plane-wave PAW DFT code. That relaxed the cell's atoms again at its volume, to 0.003 eV/Å, and found its force constants by perturbation theory, at 500 eV and Γ. They were interpolated to 4×4×4 wavevectors, with the long-ranged forces of the Born charges. A mode's diffusivity sums its couplings to the others by the heat flux, and we gave that sum's delta function a Gaussian's standard deviation of 1.6 meV, which is four spacings of the lower half of the modes. The modes have Bose–Einstein statistics, and the structure is frozen at every temperature. Anharmonicity, the long free paths of sound waves, any electrons' heat and a film's interfaces are left out.", "known_error": "It usually reads low, and it failed its check on films. For about 55 bulk oxide glasses at room temperature, it gave a median 0.8 of the measured value, and 0.65 to 1.1 for eight in ten. About a quarter of those were measured as diffusivities, which we multiplied by our own heat capacities. For 19 oxide and nitride films the median was 0.8 too, but that range was 0.5 to 1.6, and it predicted the changes between one laboratory's films no better than assuming none. In–Zn and In–Ga–Zn oxides read 0.45 to 0.75, and no oxide of Hf or Zr could be checked. Other temperatures are nearly unchecked, and the cold values can be much lower still, as Si₃N₄'s was at 100 K.", "at_300_k_w_per_m_k": 0.97, "along_x_y_and_z_at_300_k_w_per_m_k": [1.01, 0.999, 0.903], "by_temperature_w_per_m_k": {"100 K": 0.42, "150 K": 0.622, "200 K": 0.772, "250 K": 0.885, "300 K": 0.97, "400 K": 1.08, "500 K": 1.15, "600 K": 1.2}}, "dielectric_response": {"method": "Perturbation theory in r²SCAN+rVV10 by our DFT code, on a shifted 2×2×2 mesh, with the ions' part from the harmonic modes at Γ. One soft mode can dominate that part in a cell.", "known_error": "These weren't themselves checked against measurements. In 356 oxide cells both constants were a median 2% above those of a method in VASP, whose static constant erred by about 25% against measured oxides. That one was 1.6 to 1.8 times too high for five of nine films with much La or Zr, and only 0.4 to 0.6 of the four highest measured constants, those of Nb₂O₅, SrTa₂O₆, LaLuO₃ and a bismuth borate.", "electronic_dielectric_constant": 3.92, "static_dielectric_constant": 11.4, "mean_born_charges_e": {"Al": 2.85, "N": -2.48, "O": -2.08, "Si": 3.28, "Zr": 4.4}}, "run_times": ["r²SCAN+rVV10 relaxation, perturbation theory with a field and Allen–Feldman sums in our DFT code (98 atoms): 379 s on 16 vCPUs (AMD EPYC)."]}